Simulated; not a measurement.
{"material": "Cu₉In₄ with Ni on 18 of 36 Cu sites and Sb on 5 of 16 In sites", "family": "alloyed compounds of solder joints and wire bonds", "design": {"compound": "Cu9In4", "pad_additive": "Ni", "pad_percent": 50, "solder_additive": "Sb", "solder_percent": 30}, "formula": "Cu18Ni18In11Sb5", "started_from": "a structure of the plain compound from a list of calculated crystals, which a learned potential may have relaxed", "space_group_of_that_start": "P-43m", "method": "r²SCAN, at 0 K, with the cell and atoms relaxed and without spin–orbit coupling", "check_against_measurements": {"summary": "For plain compounds the change of volume passed its check against diffraction, where differences between two missed by 1.6 percentage points (root mean square, 106 crystals), or 2.1 for those of Fe and Co (19). So did an additive's effect on it in alloys without Fe or Co, missing by 0.8 in 10 series. The heat was compared with calorimetry on 52 crystals, and on 11 additions, whose effects it missed by 3.7 kJ for each mole of atoms, against a bar of 2.5, and the energy above rivals is unchecked.", "properties": {"change of volume": {"bar": "missed, with an error in an additive's effect of 1.01 percentage points in alloys with Fe or Co, the only ones that missed, against a bar of 1 and 1.7 for predicting no change", "least_change_taken_as_resolved": "2.2 percentage points"}, "heat of reaction": {"bar": "missed, with an error in a change of 11 kJ for each mole of atoms, against a bar of 8 and 27 for predicting no change", "least_change_taken_as_resolved": "11.1 kJ/mol of atoms"}}}, "warnings": "The compound is in the lowest of the ordered structures that were tried, which isn't always the one that is known, and it may form only when hot or under pressure. Most measured compounds of Cu, Ni, Fe and Co give out more heat than is calculated, so a positive heat needn't mean that one doesn't form. The rivals are the elements and a list of binary compounds, calculated in the same way, with no solid solutions or ternary compounds. Phonons aren't tested.", "volume_change_on_forming_from_the_solid_elements_percent": -14.45, "heat_of_formation_kJ_per_mole_of_atoms": -6.98, "energy_above_its_rivals_kJ_per_mole_of_atoms": 6.83, "rivals_lowest_mixture_by_shares_of_the_atoms": {"Cu": 0.346, "Ni": 0.038, "NiIn": 0.423, "NiSb": 0.192}, "largest_move_of_an_atom_on_relaxing_angstrom": 0.24, "largest_strain_of_the_cells_shape_percent": 0.9, "passes_the_test_of_stability": false, "test_of_stability": "On relaxing, no atom moves by over 0.6 Å and the cell's shape strains by at most 12%. The crystal also lies at most 5 kJ for each mole of atoms above its rivals, or, if the compound without additives already lies above its own rivals, at most 5 kJ more than that.", "volume_cubic_angstrom_per_atom": 13.857, "density_g_per_cm3": 9.384, "structure_before_relaxing": {"cell_angstrom": [[6.3411, -6.3411, 0.0], [6.3411, 6.3411, 0.0], [0.0, 0.0, 8.9676]], "symbols": ["In", "In", "In", "In", "In", "In", "Sb", "Sb", "In", "In", "In", "Sb", "In", "Sb", "In", "Sb", "Ni", "Ni", "Ni", "Cu", "Ni", "Cu", "Cu", "Ni", "Ni", "Cu", "Cu", "Cu", "Cu", "Ni", "Ni", "Ni", "Cu", "Cu", "Cu", "Cu", "Cu", "Ni", "Ni", "Ni", "Cu", "Ni", "Ni", "Cu", "Cu", "Ni", "Cu", "Cu", "Ni", "Ni", "Cu", "Ni"], "fractional_positions": [[0.80826, 0.19174, 0.53578], [0.19174, 0.80826, 0.53578], [0.80826, 0.46422, 0.80826], [0.12693, 0.87307, 0.12693], [0.19174, 0.46422, 0.19174], [0.80826, 0.53578, 0.19174], [0.19174, 0.53578, 0.80826], [0.53578, 0.19174, 0.80826], [0.46423, 0.19174, 0.19174], [0.53578, 0.80826, 0.19174], [0.87307, 0.12693, 0.12693], [0.19174, 0.19174, 0.46423], [0.46422, 0.80826, 0.80826], [0.87307, 0.87307, 0.87307], [0.80826, 0.80826, 0.46423], [0.12693, 0.12693, 0.87307], [0.32074, 0.32074, 0.96823], [0.67926, 0.96823, 0.67926], [0.64142, 0.0, 0.0], [0.5, 0.85707, 0.5], [0.66966, 0.33034, 0.33034], [0.96823, 0.32074, 0.32074], [0.59797, 0.59797, 0.40203], [0.96823, 0.67926, 0.67926], [0.16891, 0.16891, 0.1689], [0.59797, 0.40203, 0.59797], [0.5, 0.5, 0.85707], [0.5, 0.5, 0.14293], [0.32074, 0.67926, 0.03177], [0.33034, 0.66966, 0.33034], [0.32074, 0.03177, 0.67926], [0.8311, 0.8311, 0.16891], [0.32074, 0.96823, 0.32074], [0.14293, 0.5, 0.5], [0.5, 0.14293, 0.5], [0.67926, 0.32074, 0.03177], [0.40203, 0.59797, 0.59797], [0.0, 0.35858, 0.0], [0.35858, 0.0, 0.0], [0.03177, 0.32074, 0.67926], [0.0, 0.0, 0.64142], [0.33034, 0.33034, 0.66966], [0.8311, 0.16891, 0.8311], [0.40203, 0.40203, 0.40203], [0.67926, 0.67926, 0.96823], [-0.0, 0.64142, 0.0], [0.67926, 0.03177, 0.32074], [0.85707, 0.5, 0.5], [0.0, 0.0, 0.35858], [0.66966, 0.66966, 0.66966], [0.03177, 0.67926, 0.32074], [0.1689, 0.8311, 0.8311]]}, "structure_after_relaxing": {"cell_angstrom": [[6.3788, -6.2899, -0.0301], [6.3788, 6.2899, -0.0301], [-0.0428, -0.0, 8.9798]], "symbols": ["In", "In", "In", "In", "In", "In", "Sb", "Sb", "In", "In", "In", "Sb", "In", "Sb", "In", "Sb", "Ni", "Ni", "Ni", "Cu", "Ni", "Cu", "Cu", "Ni", "Ni", "Cu", "Cu", "Cu", "Cu", "Ni", "Ni", "Ni", "Cu", "Cu", "Cu", "Cu", "Cu", "Ni", "Ni", "Ni", "Cu", "Ni", "Ni", "Cu", "Cu", "Ni", "Cu", "Cu", "Ni", "Ni", "Cu", "Ni"], "fractional_positions": [[0.81268, 0.19431, 0.53798], [0.19431, 0.81268, 0.53798], [0.82106, 0.45971, 0.79904], [0.13296, 0.86226, 0.14084], [0.19307, 0.46742, 0.18113], [0.81538, 0.53518, 0.18565], [0.18194, 0.53028, 0.80964], [0.53028, 0.18194, 0.80964], [0.46742, 0.19307, 0.18113], [0.53518, 0.81538, 0.18565], [0.86226, 0.13296, 0.14084], [0.19282, 0.19282, 0.46656], [0.45971, 0.82106, 0.79904], [0.85486, 0.85486, 0.86444], [0.81148, 0.81148, 0.46631], [0.12312, 0.12312, 0.89198], [0.31616, 0.31616, 0.95831], [0.67909, 0.97591, 0.67647], [0.6459, -0.00034, -0.00683], [0.50343, 0.85125, 0.49899], [0.67385, 0.32982, 0.32574], [0.97541, 0.32874, 0.32533], [0.59955, 0.59955, 0.39831], [0.97591, 0.67909, 0.67647], [0.16696, 0.16696, 0.17576], [0.60062, 0.40509, 0.59459], [0.4975, 0.4975, 0.84582], [0.50009, 0.50009, 0.14851], [0.33154, 0.67804, 0.01894], [0.32982, 0.67385, 0.32574], [0.30196, 0.04581, 0.68712], [0.83399, 0.83399, 0.16167], [0.32874, 0.97541, 0.32533], [0.14737, 0.49982, 0.50324], [0.49982, 0.14737, 0.50324], [0.67804, 0.33154, 0.01894], [0.40509, 0.60062, 0.59459], [-0.00221, 0.35254, 0.00125], [0.35254, -0.00221, 0.00125], [0.04581, 0.30196, 0.68712], [-0.00177, -0.00177, 0.65002], [0.33473, 0.33473, 0.66815], [0.83564, 0.15819, 0.83994], [0.40323, 0.40323, 0.39807], [0.66513, 0.66513, 0.96961], [-0.00034, 0.6459, -0.00683], [0.67333, 0.0284, 0.33041], [0.85125, 0.50343, 0.49899], [0.00341, 0.00341, 0.36247], [0.67327, 0.67327, 0.67512], [0.0284, 0.67333, 0.33041], [0.15819, 0.83564, 0.83994]]}, "additives_sites": "One ordered arrangement, the lowest that the learned potential PET-MAD found on relaxing candidates. It also gave the starting volume.", "run_times": ["search of arrangements with the learned potential PET-MAD (52 atoms): 1,170 s on 16 vCPUs (AMD EPYC).", "r²SCAN relaxation of the cell (52 atoms): 7,005 s on 16 vCPUs (Intel Xeon).", "r²SCAN relaxation of the cell (52 atoms): 5,187 s on 60 vCPUs (Intel Xeon).", "r²SCAN bands in the DFT code (52 atoms): 311 s on 60 vCPUs (Intel Xeon)."]}